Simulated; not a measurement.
{"formula": "ZnSb2", "space_group": "P4_32_12", "property": "electric field gradients and quadrupole couplings", "method": {"name": "r²SCAN+rVV10", "program": "dft", "known_error": "In our tests on 74 crystals, 83 quadrupole couplings of various elements lay typically 10% from the measured ones, and within 25% four times in five, though small ones can be far off."}, "notes": ["The gradients are for atoms at rest. Vzz is the tensor's principal value of largest size. A coupling is the size of eQVzz/h, for the isotope's tabulated quadrupole moment Q (Stone, IAEA, INDC(NDS)-0833, 2021). A site's number counts its element's sites in the structure's order.", "Spin–orbit coupling is left out, which can move the gradients at and beside Sb. In our tests it moved some heavy elements' by next to nothing, and Bi's in Bi₂Se₃ by over half.", "The remaining notes are on the crystal's structure and ground state.", "Without spin–orbit coupling, a narrow gap in r²SCAN+rVV10 of a compound of Sb, Te, Hg or Tl can be too wide as well as too narrow."], "structure": {"cell": {"a": 5.919, "c": 20.995}, "sites": [["Zn", "8b", 0.1472, 0.3481, 0.1971], ["Sb", "8b", 0.0192, 0.9818, 0.6262], ["Sb", "8b", 0.1609, 0.6718, 0.452]], "relaxed_in": "r²SCAN+rVV10", "starting_structure": "a guess, made by putting other elements into another crystal's structure, and relaxing or resizing it with learned potentials"}, "values": {"sites": {"Zn": {"Vzz_1e21_V_per_m2": -0.76, "asymmetry": 0.6, "isotope": "67Zn", "quadrupole_coupling_size_MHz": 2.24, "highest_NQR_line_MHz": 0.632}, "Sb1": {"Vzz_1e21_V_per_m2": -31.4, "asymmetry": 0.67, "Vzz_axis": "at 33° to its shortest bond (to Zn)", "isotope": "121Sb", "quadrupole_coupling_size_MHz": 413, "highest_NQR_line_MHz": 115}, "Sb2": {"Vzz_1e21_V_per_m2": -29.7, "asymmetry": 0.53, "Vzz_axis": "at 28° to its shortest bond (to Zn)", "isotope": "121Sb", "quadrupole_coupling_size_MHz": 390, "highest_NQR_line_MHz": 111}}}, "ground_state": {"method": "r²SCAN+rVV10", "program": "dft", "energy_above_hull_meV_per_atom": 10, "magnetic_order": "none"}, "notes_on_the_results": {"notes": ["By Löwdin's projections, Sb1's p orbital along the axis of Vzz holds 1.56 electrons, and the two across it 1.07 each on average; Sb2's p orbital along the axis of Vzz holds 1.54 electrons, and the two across it 1.07 each on average. These counts move charge from anions to cations, so they compare only between sites with like neighbours, and to about 0.03 electron. In our tests such counts followed large changes of a gradient, but not always those of about 10%.", "The remaining notes are on the crystal's structure and ground state.", "The crystal lies 10 meV per atom above another structure of this formula, one built by analogy with a form of ZnAs₂, in space group P2_1/c."]}, "run_times": {"this_property": ["r²SCAN+rVV10 single point with electric field gradients (24 atoms, 50 k-points): 27 s on 16 vCPUs (AMD EPYC).", "r²SCAN+rVV10 single point (24 atoms, 50 k-points): 38 s on 16 vCPUs (AMD EPYC).", "Together these used 17 vCPU-minutes."]}}